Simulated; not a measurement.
{"formula": "Sn3SbF9", "space_group": "Pbcm", "property": "Mössbauer parameters", "of": {"nucleus": "121Sb"}, "method": {"name": "r²SCAN", "program": "dft", "known_error": "In our tests its isomer shifts missed 16 measured ones by 0.5 mm/s on average, and its quadrupole couplings missed 83 measured ones of various elements, three of them Sb's, by 10% in the median."}, "notes": ["The parameters are for atoms at rest. Velocities are for the γ ray of 37.13 keV. The coupling is eQVzz, for the ground level's tabulated quadrupole moment Q of −543 mb (Stone, IAEA, INDC(NDS)-0833, 2021).", "The isomer shift is against InSb, from the density at the nucleus by a straight line that is fitted to the measured shifts of 16 sites. In our tests that line put InSb itself at +0.47 mm/s, and not at zero. How well it ranks similar crystals hasn't been tested.", "Spin–orbit coupling is left out, which can move the gradients at and beside Sn and Sb. In our tests it moved some heavy elements' by next to nothing, and Bi's in Bi₂Se₃ by over half.", "The remaining notes are on the crystal's structure and ground state.", "The gap of a halide in r²SCAN is typically 25 to 35% too narrow, by our tests."], "values": {"sites": {"Sb": {"isomer_shift_mm_per_s": -6.4, "quadrupole_coupling_mm_per_s": 15.18, "Vzz_1e21_V_per_m2": -34.6, "asymmetry": 0.01, "Vzz_axis": "at 32° to its shortest bond (to F)"}}}, "structure": {"cell": {"a": 4.699, "b": 9.237, "c": 20.9}, "sites": [["Sn", "4c", 0.056, 0.25, 0], ["Sn", "8e", 0.4845, 0.5138, 0.1206], ["Sb", "4d", 0.0644, 0.7465, 0.25], ["F", "4d", 0.173, 0.4184, 0.25], ["F", "8e", 0.1979, 0.0432, 0.0519], ["F", "8e", 0.2154, 0.172, 0.1854], ["F", "8e", 0.2276, 0.6305, 0.6597], ["F", "8e", 0.3847, 0.1781, 0.5605]], "relaxed_in": "r²SCAN", "starting_structure": "a calculated one from the Materials Project"}, "ground_state": {"method": "r²SCAN", "program": "dft", "energy_above_hull_meV_per_atom": 2, "magnetic_order": "none"}, "notes_on_the_results": {"notes": ["By Löwdin's projections, Sb's valence shell holds 1.77 s and 1.51 p electrons, of which the p orbital along the axis of Vzz holds 0.66 electrons, and the two across it 0.43 each on average. These counts move charge from anions to cations, so they compare only between sites with like neighbours, and to about 0.03 electron. In our tests such counts followed large changes of a gradient, but not always those of about 10%. In a few test crystals an s electron was worth about −19 mm/s of shift, and a p electron +1."]}, "run_times": {"this_property": ["r²SCAN single point with electric field gradients (52 atoms, 40 k-points): 30 s on 16 vCPUs (AMD EPYC).", "r²SCAN single point (52 atoms, 40 k-points): 65 s on 16 vCPUs (AMD EPYC).", "Together these used 25 vCPU-minutes."]}}